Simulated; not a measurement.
{"formula": "MgAu2(SO4)4", "space_group": "Fdd2", "property": "infrared spectrum", "method": {"name": "r²SCAN, from the harmonic vibrations at Γ and the Born charges", "program": "dft", "known_error": "In our tests of r²SCAN on 200 measured infrared and Raman lines of 41 crystals, half of the frequencies were within 1.6% and nine in ten within 7%, soft ones worst, but no intensity was compared with a measurement."}, "notes": ["By symmetry, the optical modes are 34A2, seen in Raman spectra alone; and 33A1 + 34B1 + 34B2, seen in both Raman and infrared spectra.", "Only a few kinds of bond are examined in naming a mode's motion, so it may also stretch others.", "The lines are at their harmonic, transverse frequencies. Stability away from Γ wasn't calculated. Intensities are areas, averaged over directions and for a mole of the formula as it's written. A relative one has the largest as 100, and is null where symmetry forbids the line. Brackets give the direction of the field that is absorbed. Only the main shares of the kinetic energy are given.", "The values leave out spin–orbit coupling.", "The remaining notes are on the crystal's structure and ground state.", "In our tests on compounds of Rh, Ir, Pd, Pt or Au with oxygen or a halogen, the gap in r²SCAN was typically 30 to 50% narrower than HSE06's, which may itself be too wide."], "structure": {"cell": {"a": 14.515, "b": 16.761, "c": 10.364}, "sites": [["Mg", "8a", 0, 0, 0.0002], ["Au", "16b", 0.0946, 0.1222, 0.5499], ["S", "16b", 0.0565, 0.1272, 0.2594], ["S", "16b", 0.1122, 0.3798, 0.0949], ["O", "16b", 0.0283, 0.3257, 0.0711], ["O", "16b", 0.0298, 0.3228, 0.7782], ["O", "16b", 0.0492, 0.074, 0.1505], ["O", "16b", 0.0626, 0.0756, 0.8713], ["O", "16b", 0.0665, 0.0732, 0.3767], ["O", "16b", 0.0939, 0.4414, 0.1867], ["O", "16b", 0.1215, 0.1741, 0.7176], ["O", "16b", 0.1191, 0.434, 0.5034]], "relaxed_in": "r²SCAN", "starting_structure": "a calculated one from the Materials Project"}, "values": {"infrared_active_lines": 101, "strongest_line_cm-1": 870, "its_intensity_km_per_mol": 3574, "total_intensity_km_per_mol": 15134, "highest_polar_longitudinal_frequency_cm-1": 1355, "lines": [{"frequency_cm-1": 37, "symmetry": "B1 (∥ a)", "relative_intensity": 0, "raman_active": true, "kinetic_energy": "Au 54%, O 32%"}, {"frequency_cm-1": 46, "symmetry": "A1 (∥ c)", "relative_intensity": 0, "raman_active": true, "kinetic_energy": "Au 53%, O 32%"}, {"frequency_cm-1": 59, "symmetry": "A2", "relative_intensity": null, "raman_active": true, "kinetic_energy": "Au 77%, O 20%"}, {"frequency_cm-1": 60, "symmetry": "B2 (∥ b)", "relative_intensity": 0, "raman_active": true, "kinetic_energy": "O 64%, Au 18%, S 16%"}, {"frequency_cm-1": 63, "symmetry": "B1 (∥ a)", "relative_intensity": 0, "raman_active": true, "kinetic_energy": "O 68%, S 23%", "motion": "shifts SO₄ groups"}, {"frequency_cm-1": 73, "symmetry": "B2 (∥ b)", "relative_intensity": 0, "raman_active": true, "kinetic_energy": "O 56%, Au 30%"}, {"frequency_cm-1": 78, "symmetry": "A1 (∥ c)", "relative_intensity": 0, "raman_active": true, "kinetic_energy": "Au 61%, O 32%"}, {"frequency_cm-1": 82, "symmetry": "A2", "relative_intensity": null, "raman_active": true, "kinetic_energy": "O 44%, Au 38%, S 16%"}, {"frequency_cm-1": 85, "symmetry": "B1 (∥ a)", "relative_intensity": 0, "raman_active": true, "kinetic_energy": "Au 77%, O 22%"}, {"frequency_cm-1": 88, "symmetry": "A1 (∥ c)", "relative_intensity": 0, "raman_active": true, "kinetic_energy": "O 56%, S 22%, Au 21%", "motion": "shifts SO₄ groups"}, {"frequency_cm-1": 90, "symmetry": "B2 (∥ b)", "relative_intensity": 0, "raman_active": true, "kinetic_energy": "O 55%, Au 31%"}, {"frequency_cm-1": 92, "symmetry": "A2", "relative_intensity": null, "raman_active": true, "kinetic_energy": "O 68%, S 15%, Au 15%"}, {"frequency_cm-1": 95, "symmetry": "A2", "relative_intensity": null, "raman_active": true, "kinetic_energy": "O 55%, Au 23%, S 20%", "motion": "shifts SO₄ groups"}, {"frequency_cm-1": 96, "symmetry": "A1 (∥ c)", "relative_intensity": 0, "raman_active": true, "kinetic_energy": "O 79%, S 19%", "motion": "shifts SO₄ groups"}, {"frequency_cm-1": 101, "symmetry": "B1 (∥ a)", "relative_intensity": 0, "raman_active": true, "kinetic_energy": "O 86%", "motion": "turns SO₄ groups"}, {"frequency_cm-1": 108, "symmetry": "B2 (∥ b)", "relative_intensity": 0, "raman_active": true, "kinetic_energy": "Au 60%, O 33%"}, {"frequency_cm-1": 109, "symmetry": "B1 (∥ a)", "relative_intensity": 0, "raman_active": true, "kinetic_energy": "O 74%, S 21%", "motion": "shifts SO₄ groups"}, {"frequency_cm-1": 112, "symmetry": "A2", "relative_intensity": null, "raman_active": true, "kinetic_energy": "Au 55%, O 35%"}, {"frequency_cm-1": 125, "symmetry": "A1 (∥ c)", "relative_intensity": 0, "raman_active": true, "kinetic_energy": "O 87%", "motion": "turns SO₄ groups"}, {"frequency_cm-1": 131, "symmetry": "B2 (∥ b)", "relative_intensity": 0, "raman_active": true, "kinetic_energy": "O 58%, Au 27%"}, {"frequency_cm-1": 133, "symmetry": "A1 (∥ c)", "relative_intensity": 0, "raman_active": true, "kinetic_energy": "O 89%", "motion": "turns SO₄ groups"}, {"frequency_cm-1": 134, "symmetry": "B1 (∥ a)", "relative_intensity": 0, "raman_active": true, "kinetic_energy": "O 79%"}, {"frequency_cm-1": 142, "symmetry": "A2", "relative_intensity": null, "raman_active": true, "kinetic_energy": "O 80%, S 15%"}, {"frequency_cm-1": 144, "symmetry": "B1 (∥ a)", "relative_intensity": 0, "raman_active": true, "kinetic_energy": "O 84%"}, {"frequency_cm-1": 148, "symmetry": "A1 (∥ c)", "relative_intensity": 0, "raman_active": true, "kinetic_energy": "O 79%"}, {"frequency_cm-1": 150, "symmetry": "B2 (∥ b)", "relative_intensity": 0, "raman_active": true, "kinetic_energy": "O 81%, S 17%"}, {"frequency_cm-1": 168, "symmetry": "B1 (∥ a)", "relative_intensity": 0, "raman_active": true, "kinetic_energy": "O 75%, S 16%"}, {"frequency_cm-1": 169, "symmetry": "B2 (∥ b)", "relative_intensity": 0, "raman_active": true, "kinetic_energy": "O 75%"}, {"frequency_cm-1": 170, "symmetry": "A2", "relative_intensity": null, "raman_active": true, "kinetic_energy": "O 69%, S 16%"}, {"frequency_cm-1": 181, "symmetry": "A2", "relative_intensity": null, "raman_active": true, "kinetic_energy": "O 91%", "motion": "turns SO₄ groups"}, {"frequency_cm-1": 189, "symmetry": "A1 (∥ c)", "relative_intensity": 1, "raman_active": true, "kinetic_energy": "O 72%, S 20%", "motion": "shifts SO₄ groups"}, {"frequency_cm-1": 195, "symmetry": "B2 (∥ b)", "relative_intensity": 0, "raman_active": true, "kinetic_energy": "O 66%, Au 21%"}, {"frequency_cm-1": 197, "symmetry": "A2", "relative_intensity": null, "raman_active": true, "kinetic_energy": "O 50%, Au 21%, Mg 17%"}, {"frequency_cm-1": 200, "symmetry": "A1 (∥ c)", "relative_intensity": 0, "raman_active": true, "kinetic_energy": "O 51%, Au 29%"}, {"frequency_cm-1": 207, "symmetry": "A2", "relative_intensity": null, "raman_active": true, "kinetic_energy": "O 87%", "motion": "turns SO₄ groups"}, {"frequency_cm-1": 213, "symmetry": "B1 (∥ a)", "relative_intensity": 0, "raman_active": true, "kinetic_energy": "O 65%, Au 24%"}, {"frequency_cm-1": 214, "symmetry": "B2 (∥ b)", "relative_intensity": 0, "raman_active": true, "kinetic_energy": "O 81%, S 16%"}, {"frequency_cm-1": 221, "symmetry": "B1 (∥ a)", "relative_intensity": 0, "raman_active": true, "kinetic_energy": "O 68%"}, {"frequency_cm-1": 225, "symmetry": "A1 (∥ c)", "relative_intensity": 0, "raman_active": true, "kinetic_energy": "O 75%"}, {"frequency_cm-1": 237, "symmetry": "B2 (∥ b)", "relative_intensity": 1, "raman_active": true, "kinetic_energy": "O 66%, Mg 26%"}, {"frequency_cm-1": 254, "symmetry": "A2", "relative_intensity": null, "raman_active": true, "kinetic_energy": "O 65%, Mg 18%, S 17%"}, {"frequency_cm-1": 256, "symmetry": "B2 (∥ b)", "relative_intensity": 2, "raman_active": true, "kinetic_energy": "O 68%, Mg 18%"}, {"frequency_cm-1": 260, "symmetry": "A1 (∥ c)", "relative_intensity": 12, "raman_active": true, "kinetic_energy": "O 44%, Mg 41%"}, {"frequency_cm-1": 261, "symmetry": "B1 (∥ a)", "relative_intensity": 0, "raman_active": true, "kinetic_energy": "Mg 44%, O 34%"}, {"frequency_cm-1": 262, "symmetry": "A2", "relative_intensity": null, "raman_active": true, "kinetic_energy": "O 67%, Mg 23%"}, {"frequency_cm-1": 276, "symmetry": "B1 (∥ a)", "relative_intensity": 0, "raman_active": true, "kinetic_energy": "O 87%"}, {"frequency_cm-1": 276, "symmetry": "A2", "relative_intensity": null, "raman_active": true, "kinetic_energy": "O 79%"}, {"frequency_cm-1": 276, "symmetry": "B2 (∥ b)", "relative_intensity": 0, "raman_active": true, "kinetic_energy": "O 62%, Mg 25%"}, {"frequency_cm-1": 282, "symmetry": "B2 (∥ b)", "relative_intensity": 0, "raman_active": true, "kinetic_energy": "O 68%, Au 18%"}, {"frequency_cm-1": 287, "symmetry": "A1 (∥ c)", "relative_intensity": 2, "raman_active": true, "kinetic_energy": "O 87%", "motion": "turns SO₄ groups"}, {"frequency_cm-1": 289, "symmetry": "A2", "relative_intensity": null, "raman_active": true, "kinetic_energy": "O 75%, Au 20%"}, {"frequency_cm-1": 289, "symmetry": "B1 (∥ a)", "relative_intensity": 0, "raman_active": true, "kinetic_energy": "O 53%, Mg 24%"}, {"frequency_cm-1": 292, "symmetry": "A1 (∥ c)", "relative_intensity": 1, "raman_active": true, "kinetic_energy": "O 75%, Au 19%"}, {"frequency_cm-1": 293, "symmetry": "B2 (∥ b)", "relative_intensity": 4, "raman_active": true, "kinetic_energy": "O 47%, Mg 42%"}, {"frequency_cm-1": 296, "symmetry": "B1 (∥ a)", "relative_intensity": 2, "raman_active": true, "kinetic_energy": "O 76%"}, {"frequency_cm-1": 317, "symmetry": "A1 (∥ c)", "relative_intensity": 8, "raman_active": true, "kinetic_energy": "O 62%, S 20%, Au 18%"}, {"frequency_cm-1": 320, "symmetry": "A1 (∥ c)", "relative_intensity": 3, "raman_active": true, "kinetic_energy": "O 66%, Mg 19%"}, {"frequency_cm-1": 325, "symmetry": "A2", "relative_intensity": null, "raman_active": true, "kinetic_energy": "O 67%, S 17%"}, {"frequency_cm-1": 328, "symmetry": "B1 (∥ a)", "relative_intensity": 1, "raman_active": true, "kinetic_energy": "Mg 52%, O 39%", "motion": "stretches Mg–O"}, {"frequency_cm-1": 335, "symmetry": "B2 (∥ b)", "relative_intensity": 0, "raman_active": true, "kinetic_energy": "O 56%, Mg 25%"}, {"frequency_cm-1": 341, "symmetry": "A2", "relative_intensity": null, "raman_active": true, "kinetic_energy": "O 61%, S 21%, Au 16%"}, {"frequency_cm-1": 350, "symmetry": "B1 (∥ a)", "relative_intensity": 28, "raman_active": true, "kinetic_energy": "O 43%, Mg 38%", "motion": "stretches Mg–O"}, {"frequency_cm-1": 355, "symmetry": "B2 (∥ b)", "relative_intensity": 2, "raman_active": true, "kinetic_energy": "O 49%, Mg 28%", "motion": "stretches Mg–O"}, {"frequency_cm-1": 398, "symmetry": "B2 (∥ b)", "relative_intensity": 0, "raman_active": true, "kinetic_energy": "O 97%", "motion": "bends SO₄ groups"}, {"frequency_cm-1": 400, "symmetry": "A2", "relative_intensity": null, "raman_active": true, "kinetic_energy": "O 97%", "motion": "bends SO₄ groups"}, {"frequency_cm-1": 432, "symmetry": "A2", "relative_intensity": null, "raman_active": true, "kinetic_energy": "O 99%", "motion": "bends SO₄ groups"}, {"frequency_cm-1": 433, "symmetry": "B2 (∥ b)", "relative_intensity": 0, "raman_active": true, "kinetic_energy": "O 98%", "motion": "bends SO₄ groups"}, {"frequency_cm-1": 435, "symmetry": "B1 (∥ a)", "relative_intensity": 0, "raman_active": true, "kinetic_energy": "O 99%", "motion": "bends SO₄ groups"}, {"frequency_cm-1": 435, "symmetry": "A1 (∥ c)", "relative_intensity": 0, "raman_active": true, "kinetic_energy": "O 99%", "motion": "bends SO₄ groups"}, {"frequency_cm-1": 440, "symmetry": "B1 (∥ a)", "relative_intensity": 0, "raman_active": true, "kinetic_energy": "O 97%", "motion": "bends SO₄ groups"}, {"frequency_cm-1": 442, "symmetry": "A1 (∥ c)", "relative_intensity": 0, "raman_active": true, "kinetic_energy": "O 98%", "motion": "bends SO₄ groups"}, {"frequency_cm-1": 544, "symmetry": "B2 (∥ b)", "relative_intensity": 0, "raman_active": true, "kinetic_energy": "O 97%", "motion": "bends SO₄ groups"}, {"frequency_cm-1": 545, "symmetry": "A2", "relative_intensity": null, "raman_active": true, "kinetic_energy": "O 98%", "motion": "bends SO₄ groups"}, {"frequency_cm-1": 549, "symmetry": "B1 (∥ a)", "relative_intensity": 0, "raman_active": true, "kinetic_energy": "O 80%, S 19%", "motion": "bends SO₄ groups"}, {"frequency_cm-1": 552, "symmetry": "A1 (∥ c)", "relative_intensity": 0, "raman_active": true, "kinetic_energy": "O 81%, S 19%", "motion": "bends SO₄ groups"}, {"frequency_cm-1": 556, "symmetry": "B1 (∥ a)", "relative_intensity": 0, "raman_active": true, "kinetic_energy": "O 85%", "motion": "bends SO₄ groups"}, {"frequency_cm-1": 561, "symmetry": "A1 (∥ c)", "relative_intensity": 1, "raman_active": true, "kinetic_energy": "O 79%, S 21%", "motion": "bends SO₄ groups"}, {"frequency_cm-1": 562, "symmetry": "A2", "relative_intensity": null, "raman_active": true, "kinetic_energy": "O 71%, S 29%", "motion": "bends SO₄ groups"}, {"frequency_cm-1": 565, "symmetry": "B2 (∥ b)", "relative_intensity": 0, "raman_active": true, "kinetic_energy": "O 70%, S 28%", "motion": "bends SO₄ groups"}, {"frequency_cm-1": 569, "symmetry": "A2", "relative_intensity": null, "raman_active": true, "kinetic_energy": "O 74%, S 25%", "motion": "bends SO₄ groups"}, {"frequency_cm-1": 570, "symmetry": "A1 (∥ c)", "relative_intensity": 10, "raman_active": true, "kinetic_energy": "O 73%, S 26%", "motion": "bends SO₄ groups"}, {"frequency_cm-1": 570, "symmetry": "B1 (∥ a)", "relative_intensity": 0, "raman_active": true, "kinetic_energy": "O 69%, S 30%", "motion": "bends SO₄ groups"}, {"frequency_cm-1": 571, "symmetry": "B2 (∥ b)", "relative_intensity": 0, "raman_active": true, "kinetic_energy": "O 72%, S 27%", "motion": "bends SO₄ groups"}, {"frequency_cm-1": 574, "symmetry": "A1 (∥ c)", "relative_intensity": 0, "raman_active": true, "kinetic_energy": "O 66%, S 32%", "motion": "bends SO₄ groups"}, {"frequency_cm-1": 576, "symmetry": "B1 (∥ a)", "relative_intensity": 8, "raman_active": true, "kinetic_energy": "O 64%, S 34%", "motion": "bends SO₄ groups"}, {"frequency_cm-1": 578, "symmetry": "A2", "relative_intensity": null, "raman_active": true, "kinetic_energy": "O 69%, S 30%", "motion": "bends SO₄ groups"}, {"frequency_cm-1": 580, "symmetry": "B2 (∥ b)", "relative_intensity": 0, "raman_active": true, "kinetic_energy": "O 72%, S 26%", "motion": "bends SO₄ groups"}, {"frequency_cm-1": 584, "symmetry": "B2 (∥ b)", "relative_intensity": 2, "raman_active": true, "kinetic_energy": "O 67%, S 30%", "motion": "bends SO₄ groups"}, {"frequency_cm-1": 585, "symmetry": "A1 (∥ c)", "relative_intensity": 0, "raman_active": true, "kinetic_energy": "O 74%, S 26%", "motion": "bends SO₄ groups"}, {"frequency_cm-1": 587, "symmetry": "B1 (∥ a)", "relative_intensity": 0, "raman_active": true, "kinetic_energy": "O 71%, S 26%", "motion": "bends SO₄ groups"}, {"frequency_cm-1": 590, "symmetry": "A2", "relative_intensity": null, "raman_active": true, "kinetic_energy": "O 70%, S 28%", "motion": "bends SO₄ groups"}, {"frequency_cm-1": 605, "symmetry": "B2 (∥ b)", "relative_intensity": 0, "raman_active": true, "kinetic_energy": "O 94%", "motion": "bends SO₄ groups"}, {"frequency_cm-1": 606, "symmetry": "A2", "relative_intensity": null, "raman_active": true, "kinetic_energy": "O 94%", "motion": "bends SO₄ groups"}, {"frequency_cm-1": 608, "symmetry": "A1 (∥ c)", "relative_intensity": 0, "raman_active": true, "kinetic_energy": "O 92%", "motion": "bends SO₄ groups"}, {"frequency_cm-1": 614, "symmetry": "B1 (∥ a)", "relative_intensity": 0, "raman_active": true, "kinetic_energy": "O 92%", "motion": "bends SO₄ groups"}, {"frequency_cm-1": 656, "symmetry": "B1 (∥ a)", "relative_intensity": 0, "raman_active": true, "kinetic_energy": "O 79%, S 21%", "motion": "bends SO₄ groups"}, {"frequency_cm-1": 660, "symmetry": "A1 (∥ c)", "relative_intensity": 0, "raman_active": true, "kinetic_energy": "O 79%, S 20%", "motion": "bends SO₄ groups"}, {"frequency_cm-1": 670, "symmetry": "A2", "relative_intensity": null, "raman_active": true, "kinetic_energy": "O 80%, S 19%", "motion": "bends SO₄ groups"}, {"frequency_cm-1": 673, "symmetry": "B2 (∥ b)", "relative_intensity": 0, "raman_active": true, "kinetic_energy": "O 81%, S 18%", "motion": "bends SO₄ groups"}, {"frequency_cm-1": 699, "symmetry": "A1 (∥ c)", "relative_intensity": 1, "raman_active": true, "kinetic_energy": "O 79%, S 18%", "motion": "bends SO₄ groups"}, {"frequency_cm-1": 703, "symmetry": "B1 (∥ a)", "relative_intensity": 3, "raman_active": true, "kinetic_energy": "O 79%, S 18%", "motion": "bends SO₄ groups"}, {"frequency_cm-1": 706, "symmetry": "B2 (∥ b)", "relative_intensity": 5, "raman_active": true, "kinetic_energy": "O 77%, S 18%", "motion": "bends SO₄ groups"}, {"frequency_cm-1": 716, "symmetry": "A2", "relative_intensity": null, "raman_active": true, "kinetic_energy": "O 80%, S 16%", "motion": "bends SO₄ groups"}, {"frequency_cm-1": 868, "symmetry": "A1 (∥ c)", "relative_intensity": 34, "raman_active": true, "kinetic_energy": "O 70%, S 30%", "motion": "stretches S–O antisymmetrically"}, {"frequency_cm-1": 870, "symmetry": "B1 (∥ a)", "relative_intensity": 100, "raman_active": true, "kinetic_energy": "O 70%, S 30%", "motion": "stretches S–O antisymmetrically"}, {"frequency_cm-1": 883, "symmetry": "B2 (∥ b)", "relative_intensity": 4, "raman_active": true, "kinetic_energy": "O 70%, S 30%", "motion": "stretches S–O antisymmetrically"}, {"frequency_cm-1": 895, "symmetry": "A2", "relative_intensity": null, "raman_active": true, "kinetic_energy": "O 71%, S 29%", "motion": "stretches S–O antisymmetrically"}, {"frequency_cm-1": 918, "symmetry": "B2 (∥ b)", "relative_intensity": 0, "raman_active": true, "kinetic_energy": "O 84%, S 16%", "motion": "stretches S–O"}, {"frequency_cm-1": 921, "symmetry": "A1 (∥ c)", "relative_intensity": 34, "raman_active": true, "kinetic_energy": "O 84%, S 15%", "motion": "stretches S–O"}, {"frequency_cm-1": 922, "symmetry": "B1 (∥ a)", "relative_intensity": 1, "raman_active": true, "kinetic_energy": "O 85%", "motion": "stretches S–O"}, {"frequency_cm-1": 923, "symmetry": "A2", "relative_intensity": null, "raman_active": true, "kinetic_energy": "O 80%, S 19%", "motion": "stretches S–O"}, {"frequency_cm-1": 947, "symmetry": "A2", "relative_intensity": null, "raman_active": true, "kinetic_energy": "O 85%", "motion": "stretches S–O"}, {"frequency_cm-1": 951, "symmetry": "B1 (∥ a)", "relative_intensity": 1, "raman_active": true, "kinetic_energy": "O 82%, S 17%", "motion": "stretches S–O"}, {"frequency_cm-1": 951, "symmetry": "B2 (∥ b)", "relative_intensity": 0, "raman_active": true, "kinetic_energy": "O 85%", "motion": "stretches S–O"}, {"frequency_cm-1": 956, "symmetry": "A1 (∥ c)", "relative_intensity": 4, "raman_active": true, "kinetic_energy": "O 88%", "motion": "stretches S–O"}, {"frequency_cm-1": 961, "symmetry": "B1 (∥ a)", "relative_intensity": 13, "raman_active": true, "kinetic_energy": "O 70%, S 30%", "motion": "stretches S–O antisymmetrically"}, {"frequency_cm-1": 966, "symmetry": "A1 (∥ c)", "relative_intensity": 1, "raman_active": true, "kinetic_energy": "O 66%, S 34%", "motion": "stretches S–O antisymmetrically"}, {"frequency_cm-1": 1004, "symmetry": "A2", "relative_intensity": null, "raman_active": true, "kinetic_energy": "O 61%, S 39%", "motion": "stretches S–O antisymmetrically"}, {"frequency_cm-1": 1032, "symmetry": "B2 (∥ b)", "relative_intensity": 0, "raman_active": true, "kinetic_energy": "O 59%, S 41%", "motion": "stretches S–O antisymmetrically"}, {"frequency_cm-1": 1155, "symmetry": "B2 (∥ b)", "relative_intensity": 0, "raman_active": true, "kinetic_energy": "O 74%, S 26%", "motion": "stretches S–O"}, {"frequency_cm-1": 1159, "symmetry": "B1 (∥ a)", "relative_intensity": 29, "raman_active": true, "kinetic_energy": "O 74%, S 26%", "motion": "stretches S–O"}, {"frequency_cm-1": 1162, "symmetry": "A1 (∥ c)", "relative_intensity": 39, "raman_active": true, "kinetic_energy": "O 73%, S 26%", "motion": "stretches S–O"}, {"frequency_cm-1": 1164, "symmetry": "A2", "relative_intensity": null, "raman_active": true, "kinetic_energy": "O 72%, S 28%", "motion": "stretches S–O antisymmetrically"}, {"frequency_cm-1": 1172, "symmetry": "A2", "relative_intensity": null, "raman_active": true, "kinetic_energy": "O 74%, S 26%", "motion": "stretches S–O"}, {"frequency_cm-1": 1178, "symmetry": "B2 (∥ b)", "relative_intensity": 0, "raman_active": true, "kinetic_energy": "O 73%, S 27%", "motion": "stretches S–O antisymmetrically"}, {"frequency_cm-1": 1202, "symmetry": "B1 (∥ a)", "relative_intensity": 1, "raman_active": true, "kinetic_energy": "O 70%, S 30%", "motion": "stretches S–O antisymmetrically"}, {"frequency_cm-1": 1234, "symmetry": "A1 (∥ c)", "relative_intensity": 3, "raman_active": true, "kinetic_energy": "O 69%, S 31%", "motion": "stretches S–O antisymmetrically"}, {"frequency_cm-1": 1289, "symmetry": "A1 (∥ c)", "relative_intensity": 4, "raman_active": true, "kinetic_energy": "O 57%, S 43%", "motion": "stretches S–O antisymmetrically"}, {"frequency_cm-1": 1296, "symmetry": "B1 (∥ a)", "relative_intensity": 7, "raman_active": true, "kinetic_energy": "O 57%, S 43%", "motion": "stretches S–O antisymmetrically"}, {"frequency_cm-1": 1303, "symmetry": "B2 (∥ b)", "relative_intensity": 18, "raman_active": true, "kinetic_energy": "O 57%, S 43%", "motion": "stretches S–O antisymmetrically"}, {"frequency_cm-1": 1325, "symmetry": "A1 (∥ c)", "relative_intensity": 0, "raman_active": true, "kinetic_energy": "O 57%, S 43%", "motion": "stretches S–O antisymmetrically"}, {"frequency_cm-1": 1325, "symmetry": "B1 (∥ a)", "relative_intensity": 3, "raman_active": true, "kinetic_energy": "O 57%, S 43%", "motion": "stretches S–O antisymmetrically"}, {"frequency_cm-1": 1327, "symmetry": "B2 (∥ b)", "relative_intensity": 20, "raman_active": true, "kinetic_energy": "O 56%, S 44%", "motion": "stretches S–O antisymmetrically"}, {"frequency_cm-1": 1337, "symmetry": "A2", "relative_intensity": null, "raman_active": true, "kinetic_energy": "O 56%, S 44%", "motion": "stretches S–O antisymmetrically"}, {"frequency_cm-1": 1375, "symmetry": "A2", "relative_intensity": null, "raman_active": true, "kinetic_energy": "O 57%, S 43%", "motion": "stretches S–O antisymmetrically"}]}, "ground_state": {"method": "r²SCAN", "program": "dft", "energy_above_hull_meV_per_atom": 0, "magnetic_order": "none"}, "notes_on_the_results": {"notes": ["The Born charges, as means over directions and each element's atoms, are 3.01 for Mg, 2.19 for Au, 3.54 for S and −1.35 for O. A line's dipole needn't follow from the mean Born charges, since their principal values run from 0.72 to 3.50 for Au, from 1.72 to 4.96 for S and from −2.96 to −0.41 for O."]}, "run_times": {"this_property": ["r²SCAN DFPT Γ-point phonons, permittivity and Born charges with their ground state (46 atoms, 3×3×3 k-mesh, further k-points of its own for the field's response): 3.6 min on 16 vCPUs (AMD EPYC)."]}}